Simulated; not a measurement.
{"formula": "FePO4", "space_group": "P6_422", "property": "phonon spectrum", "method": {"name": "harmonic phonons by finite displacements in r²SCAN+U", "program": "Our DFT code for the forces and phonopy 4.13 for the interpolation, with our own scripts for the force constants and sums", "known_error": "In our tests of r²SCAN, 11 of 136 crystals with a measured structure had an imaginary mode, and in 7 crystals whose lowest mode was at 20i to 73i cm⁻¹, VASP's lay within 9 cm⁻¹ of it."}, "notes": ["The force constants are from frozen waves at 4 distinct wavevectors, on a superlattice that is at least 10 Å across.", "The LO–TO splitting is from Born charges and ε∞ found by perturbation theory in our DFT code with PBEsol+U, on the crystal as relaxed in PBEsol+U, with a U of 3.5 eV on Fe, so the longitudinal modes and the highest frequency are less sure than the rest.", "The zone's boundary is listed only where a wave doubles the cell.", "The dispersion's lines are in the reciprocal axes of the conventional cell, and run from Γ up to the wave that doubles the primitive cell. A point with * is interpolated, which is least sure for the lowest branches, and can make a real mode imaginary. At ζ = 0 the longitudinal modes have their shift for that direction.", "A negative frequency is an imaginary one.", "The remaining notes are on the crystal's structure and ground state.", "A real form can lie above another if it is made at high pressure or temperature. DFT can also misrank two forms, as r²SCAN puts rutile above anatase, and hcp Co above bcc.", "In our tests on oxides, the gap in r²SCAN with a U missed measured ones by 0.5 eV on average, and was about as often too wide as too narrow.", "r²SCAN+U can choose the wrong magnetic order, or give one to a crystal that really has none."], "caution": "Some of these results are doubtful; see the notes after them.", "structure": {"cell": {"a": 5.327, "c": 11.759}, "sites": [["Fe", "3c", 0.5, 0, 0], ["P", "3d", 0.5, 0, 0.5], ["O", "12k", 0.1867, 0.4225, 0.7589]], "relaxed_in": "r²SCAN+U (U = 2.5 eV on Fe)", "starting_structure": "a calculated one from the Materials Project"}, "values": {"has_imaginary_modes": true, "most_imaginary_frequency_cm-1": -76, "most_imaginary_at": "Γ", "highest_frequency_cm-1": 1217, "optical_frequencies_at_gamma_cm-1": [-76, -71, -71, -26, 6, 6, 105, 109, 109, 120, 121, 121, 177, 220, 220, 238, 269, 269, 336, 356, 356, 361, 372, 372, 382, 382, 383, 410, 421, 421, 561, 561, 573, 579, 579, 592, 636, 650, 650, 1020, 1024, 1024, 1030, 1041, 1041, 1046, 1101, 1101, 1103, 1202, 1202], "frequencies_at_zone_boundary_cm-1": {"A": [-74, -74, -71, -55, -24, -24, 47, 60, 88, 88, 94, 94, 131, 136, 136, 156, 156, 252, 252, 275, 278, 325, 362, 362, 370, 382, 382, 382, 394, 394, 417, 417, 422, 557, 568, 568, 575, 588, 588, 641, 641, 654, 1021, 1021, 1025, 1039, 1045, 1045, 1100, 1102, 1102, 1200, 1200, 1203], "M": [-65, -51, -22, -11, 57, 70, 84, 100, 103, 109, 123, 139, 141, 153, 159, 160, 201, 255, 260, 262, 280, 330, 343, 344, 344, 351, 360, 384, 385, 391, 408, 414, 435, 548, 557, 566, 576, 599, 600, 637, 651, 659, 1024, 1029, 1032, 1034, 1039, 1051, 1094, 1099, 1100, 1177, 1188, 1217], "L": [-59, -59, 39, 42, 52, 60, 80, 81, 97, 103, 139, 141, 147, 150, 150, 170, 218, 222, 244, 283, 293, 329, 343, 343, 347, 353, 357, 382, 384, 387, 410, 412, 435, 545, 555, 569, 585, 593, 600, 638, 650, 659, 1025, 1028, 1031, 1036, 1038, 1049, 1095, 1099, 1101, 1176, 1188, 1217]}, "dispersion_cm-1": {"(ζ, 0, 0)": {"ζ = 0": [-76, -71, -71, -26, 0, 0, 0, 6, 8, 105, 109, 110, 120, 121, 121, 177, 220, 220, 238, 269, 283, 336, 356, 356, 361, 372, 372, 382, 383, 410, 421, 421, 428, 561, 561, 573, 579, 579, 592, 636, 650, 652, 1020, 1023, 1030, 1038, 1041, 1046, 1101, 1101, 1103, 1189, 1202, 1202], "ζ = 1/4*": [-61, -59, -47, 19, 50, 53, 69, 87, 93, 94, 102, 115, 136, 140, 145, 154, 188, 249, 256, 270, 281, 335, 348, 349, 352, 358, 360, 384, 387, 401, 410, 416, 433, 555, 562, 565, 573, 589, 592, 649, 654, 655, 1021, 1027, 1033, 1036, 1040, 1050, 1098, 1101, 1101, 1184, 1187, 1213], "ζ = 1/2": [-65, -51, -22, -11, 57, 70, 84, 100, 103, 109, 123, 139, 141, 153, 159, 160, 201, 255, 260, 262, 280, 330, 343, 344, 344, 351, 360, 384, 385, 391, 408, 414, 435, 548, 557, 566, 576, 599, 600, 637, 651, 659, 1024, 1029, 1032, 1034, 1039, 1051, 1094, 1099, 1100, 1177, 1188, 1217]}, "(ζ, ζ, 0)": {"ζ = 0": [-76, -71, -71, -26, 0, 0, 0, 6, 8, 105, 109, 110, 120, 121, 121, 177, 220, 220, 238, 269, 283, 336, 356, 356, 361, 372, 372, 382, 383, 410, 421, 421, 428, 561, 561, 573, 579, 579, 592, 636, 650, 652, 1020, 1023, 1030, 1038, 1041, 1046, 1101, 1101, 1103, 1189, 1202, 1202], "ζ = 1/3*": [-52, 38, 40, 40, 71, 71, 98, 98, 108, 122, 122, 130, 130, 145, 152, 165, 221, 221, 249, 289, 289, 337, 337, 344, 347, 348, 348, 387, 387, 393, 417, 417, 417, 541, 541, 567, 592, 592, 602, 645, 651, 651, 1020, 1038, 1042, 1042, 1044, 1044, 1086, 1101, 1101, 1181, 1195, 1195], "ζ = 1/2": [-65, -51, -22, -11, 57, 70, 84, 100, 103, 109, 123, 139, 141, 153, 159, 160, 201, 255, 260, 262, 280, 330, 343, 344, 344, 351, 360, 384, 385, 391, 408, 414, 435, 548, 557, 566, 576, 599, 600, 637, 651, 659, 1024, 1029, 1032, 1034, 1039, 1051, 1094, 1099, 1100, 1177, 1188, 1217]}, "(0, 0, ζ)": {"ζ = 0": [-76, -71, -71, -26, 0, 0, 0, 6, 6, 107, 109, 109, 120, 121, 121, 177, 220, 220, 238, 269, 269, 356, 356, 361, 372, 372, 382, 382, 383, 400, 410, 421, 421, 561, 561, 573, 579, 579, 592, 636, 650, 650, 1020, 1023, 1023, 1041, 1041, 1046, 1101, 1101, 1103, 1189, 1202, 1202], "ζ = 1/4*": [-75, -72, -71, -49, -26, -20, 30, 51, 64, 81, 109, 113, 114, 128, 134, 171, 177, 243, 258, 262, 274, 338, 361, 362, 370, 382, 382, 382, 383, 399, 412, 420, 421, 558, 564, 571, 576, 583, 591, 637, 645, 652, 1020, 1022, 1025, 1040, 1043, 1046, 1100, 1102, 1103, 1193, 1202, 1203], "ζ = 1/2": [-74, -74, -71, -55, -24, -24, 47, 60, 88, 88, 94, 94, 131, 136, 136, 156, 156, 252, 252, 275, 278, 325, 362, 362, 370, 382, 382, 382, 394, 394, 417, 417, 422, 557, 568, 568, 575, 588, 588, 641, 641, 654, 1021, 1021, 1025, 1039, 1045, 1045, 1100, 1102, 1102, 1200, 1200, 1203]}}, "density_of_states": {"bin_width_cm-1": 100, "percent_of_modes": [11, 14, 8, 17, 6, 11, 6, 0, 0, 0, 14, 6, 2], "percent_imaginary": 5.2}, "mean_frequency_cm-1": null, "zero_point_energy_meV_per_atom": null, "vibrational_entropy_J_per_K_mol_atoms": null, "isochoric_heat_capacity_J_per_K_mol_atoms": null}, "ground_state": {"method": "r²SCAN+U", "program": "our DFT code", "energy_above_hull_meV_per_atom": 39, "magnetic_order": "antiferromagnetic"}, "notes_on_the_results": {"notes": ["There are imaginary modes at 4 of the 4 wavevectors that were calculated. The lowest calculated mode is 76i cm⁻¹ at Γ. It has 88% of its kinetic energy on O. O moves furthest. So the crystal would distort at 0 K, unless zero-point motion prevents it. Heat can make such a structure stable, which harmonic phonons can't show.", "The optical frequencies at Γ are without the shift of the longitudinal modes, which takes none above the highest.", "The sums over the modes don't count as values, since they need every mode to be real. With every imaginary mode, which is 5.2% of all, taken as a real one of the same size, the sums over the zone give a mean frequency of 476 cm⁻¹, a zero-point energy of 88.5 meV per atom, and at 298 K an entropy of 20.9 and a heat capacity of 16.5 J/(K·mol of atoms). The lowest gap in the spectrum runs from 303 to 325 cm⁻¹.", "The forces are those of its calculated antiferromagnetic order at 0 K.", "The remaining notes are on the crystal's structure and ground state.", "The crystal lies 39 meV per atom above another structure of this formula, one from the Materials Project in space group P-1.", "Another structure of this formula, a measured one (COD 1518115) in space group P3_121, lies 23 meV per atom below the crystal."]}, "run_times": {"this_property": ["Our DFT code, r²SCAN+U single point, 45 runs (spin-polarised): from 27 s (36 atoms, 72 k-points) to 2.2 min (72 atoms, 36 k-points) on 16 vCPUs, summing to 47 min.", "Our DFT code, PBEsol+U single point (36 atoms, 25 k-points, spin-polarised): 15 s on 4 vCPUs (AMD EPYC).", "Our DFT code, PBEsol+U single point (36 atoms, 98 k-points, spin-polarised): 22 s on 16 vCPUs (AMD EPYC).", "Our DFT code, PBEsol+U relaxation (36 atoms, 25 k-points, spin-polarised, 5 steps): 13 s on 16 vCPUs (AMD EPYC).", "Our DFT code, PBEsol+U single point with band energies, 2 runs (36 atoms, 98 k-points, spin-polarised): 21 s (bands at 6 k-points) and 34 s (bands at 24 k-points) on 16 vCPUs (AMD EPYC).", "Our DFT code, PBEsol+U DFPT permittivity and Born charges with their ground state (36 atoms, 50 k-points, further k-points of its own for the field's response, spin-polarised): 56 s on 16 vCPUs (AMD EPYC).", "phonopy, phonon spectrum and thermal properties from given force constants (18 atoms): 5 s on 4 vCPUs (Intel Xeon).", "phonopy, phonon density of states from given force constants (18 atoms): 2 s on 4 vCPUs (Intel Xeon).", "phonopy, phonon dispersion from given force constants (18 atoms): 2 s on 4 vCPUs (Intel Xeon).", "Together these used 13 vCPU-hours."]}}